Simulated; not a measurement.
{"formula": "Ag3Zn4Al4", "space_group": "P-1", "property": "relaxed structure and formation energy", "method": {"name": "r²SCAN", "program": "dft", "known_error": "On alloys and other crystals with few anions or none in our tests, it missed measured formation enthalpies by 0.05 eV per atom and volumes by 1.5% on average. Its competing phases and elements may have used any of our builds. Put on one zero, their energies agreed within 0.13 meV per atom in nine of ten, but about one magnetic run in fifty ended in another state."}, "notes": ["The hull is built from a list of measured and predicted phases of these elements, in the same method. Most of those were relaxed by a learned potential and then loosely by DFT, which in a few left the potential's cell as it was.", "In our tests the cohesive energies of 22 transition metals missed by 0.4 eV per atom on average, and a compound carries its elements' errors in proportion.", "The states at the Fermi level are averaged over about 0.1 eV.", "A label such as Ag1 counts that element's sites, in the structure's order.", "The formation energy is relative to fcc Ag, hcp Zn and fcc Al.", "Our list of phases has no other structure of this formula, so none was compared."], "values": {"formation_energy_eV_per_atom": 0.025, "energy_above_hull_meV_per_atom": 59, "cohesive_energy_eV_per_atom": 2.6, "band_gap_eV": 0.0, "states_at_fermi_level_per_eV_per_atom": 0.29, "unenhanced_sommerfeld_coefficient_mJ_per_K2_per_mol_of_atoms": 0.67, "density_g_per_cm3": 6.64, "volume_Å3_per_atom": 15.74, "magnetic_order": "none", "dimensions_of_bonding": 3, "is_polar": false, "nearest_neighbours_Å": {"Zn–Al": 2.66, "Zn–Zn": 2.69, "Ag–Al": 2.7, "Ag–Zn": 2.72}, "neighbours": {"Ag1": "6 Zn (2 at 2.72, 2 at 2.78 and 2 at 2.89 Å), 4 Al (2 at 2.73 and 2 at 2.81 Å) and 2 Ag at 3.00 Å [cuboctahedron]", "Ag2": "5 Al at 2.70 to 2.88 Å, 5 Zn at 2.76 to 2.87 Å and 2 Ag at 2.83 and 3.00 Å [cuboctahedron]", "Zn1": "3 Zn (1 at 2.69, 1 at 2.83 and 1 at 2.84 Å), 6 Al at 2.69 to 2.94 Å and 3 Ag (1 at 2.72, 1 at 2.82 and 1 at 2.87 Å) [cuboctahedron]", "Zn2": "4 Al at 2.66 to 2.92 Å, 3 Zn (1 at 2.69, 1 at 2.84 and 1 at 2.94 Å) and 5 Ag at 2.76 to 2.89 Å [cuboctahedron]", "Al1": "5 Zn at 2.66 to 2.94 Å, 3 Ag (1 at 2.70, 1 at 2.76 and 1 at 2.81 Å) and 4 Al (1 at 2.78, 2 at 2.85 and 1 at 2.91 Å) [cuboctahedron]", "Al2": "5 Zn at 2.69 to 2.92 Å, 4 Ag at 2.73 to 2.88 Å and 3 Al (1 at 2.78, 1 at 2.87 and 1 at 2.91 Å) [cuboctahedron]"}, "lowest_mixture_of_other_formulas": [{"formula": "AgZn2", "space_group": "Fd-3m", "share_of_atoms": 0.545, "formation_energy_eV_per_atom": -0.048, "structure_is_by_analogy": true}, {"formula": "Al", "share_of_atoms": 0.273}, {"formula": "AgAl", "space_group": "Pmmn", "share_of_atoms": 0.182, "formation_energy_eV_per_atom": -0.043, "structure_is_from": "Alexandria"}], "energy_above_that_mixture_meV_per_atom": 59}, "structure": {"cell": {"a": 4.846, "b": 6.352, "c": 6.447, "alpha": 111.98, "beta": 105.69, "gamma": 95.01}, "sites": [["Ag", "1a", 0, 0, 0], ["Ag", "2i", 0.1004, 0.8079, 0.3672], ["Zn", "2i", 0.1928, 0.64, 0.7314], ["Zn", "2i", 0.4588, 0.0958, 0.8209], ["Al", "2i", 0.2755, 0.4478, 0.0887], ["Al", "2i", 0.3555, 0.2722, 0.4536]], "relaxed_in": "r²SCAN", "before_relaxation": {"source": "a calculated one from the Alexandria database", "space_group": "P-1", "cell": {"a": 4.725, "b": 6.559, "c": 6.656, "alpha": 112.82, "beta": 103.56, "gamma": 96.15}, "sites": [["Ag", "1a", 0, 0, 0], ["Ag", "2i", 0.1035, 0.8084, 0.366], ["Zn", "2i", 0.1948, 0.6402, 0.7302], ["Zn", "2i", 0.4566, 0.097, 0.8205], ["Al", "2i", 0.2747, 0.4473, 0.0907], ["Al", "2i", 0.3529, 0.2726, 0.4508]]}}, "notes_on_the_results": {"notes": ["DFT reaches this structure both by itself and after a learned potential has taken the relaxation's first steps. No distortion of lower symmetry was looked for, except any that an order of spins or orbitals brings, so the crystal may be unstable against one.", "No lower state came from starting with parallel spins."]}, "run_times": {"relaxation_and_ground_state": ["The learned potential PET-MAD, first guess at the structure, which DFT may not use (11 atoms): 12 s on 4 vCPUs (AMD EPYC).", "r²SCAN single point, 2 runs (11 atoms, 60 k-points, spin-polarised): 15 to 16 s each on 4 vCPUs (AMD EPYC).", "r²SCAN single point, 4 runs (11 atoms): from 6 s (200 k-points, light settings) to 13 s (560 k-points) on 16 vCPUs (AMD EPYC), summing to 42 s.", "r²SCAN relaxation, 3 runs (11 atoms): from 7 s (96 k-points, 6 steps) to 31 s (560 k-points, 6 steps) on 16 vCPUs (AMD EPYC), summing to 66 s.", "r²SCAN single point with band energies (11 atoms, 270 k-points, bands at 668 k-points): 18 s on 16 vCPUs (AMD EPYC).", "Together these used 36 vCPU-minutes."]}}